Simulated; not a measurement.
{"title": "First ligand exchange, on β-Si₃N₄(0001) with 6.0 NH₂ and 6.0 NH per nm²: NiCp₂ binds at N–H and loses Cp as CpH", "sort": "first ligand exchange", "process": "Steps of this sort occur in a precursor's half-cycle of atomic layer deposition. These molecules and this surface are one of many combinations that were calculated for comparison, and need not be a working process.", "equation": "N–H* + NiCp₂ → N–Ni(C₅H₅)* + CpH", "notation": "A star marks what is bound to the surface. Cp is cyclopentadienyl.", "surface": "β-Si₃N₄(0001) with 6.0 NH₂ and 6.0 NH per nm²", "molecules": ["NiCp₂, bis(cyclopentadienyl)nickel", "CpH, cyclopentadiene"], "series": [{"series": "on several surfaces: NiCp₂ binds at X–H and loses Cp as CpH", "what_changes": "the surface", "here": "β-Si₃N₄(0001) with 6.0 NH₂ and 6.0 NH per nm²"}, {"series": "on β-Si₃N₄(0001) with 6.0 NH₂ and 6.0 NH per nm²: M(C₅H₅)₂ binds at N–H and loses Cp as CpH", "what_changes": "the central atom M", "here": "Ni"}, {"series": "on β-Si₃N₄(0001) with 6.0 NH₂ and 6.0 NH per nm²: NiL₂ binds at N–H and loses L as HL", "what_changes": "the ligand L", "here": "Cp"}], "method": {"slab": "The slab was cut from the bulk crystal, with five atomic planes. Its lowest layers are held at the bulk's places, and their cut bonds are capped with H. Its top was annealed with the learned potential PET-MAD-S 1.6, and r²SCAN+rVV10 then chose among several forms. The cell has r²SCAN+rVV10's own lattice constants. The crystal's own narrow channels run straight through the slab, to its held back. For this record DFT relaxed all but the 60 held atoms of the slab's 159 (Si₄₅N₆₉H₄₅), in a periodic cell of 13.16 by 13.16 Å at 120° (1.50 nm²) that is 27.5 Å high.", "dft": "Plane-wave PAW DFT in our DFT code, with a cutoff of 510 eV (around which the plane waves fade out), the Γ point alone, Gaussian smearing of 0.01 eV and a dipole correction. Each gas is one molecule in a box, at the same cutoff. Structures were converged on r²SCAN+rVV10's own forces, to 0.03 eV/Å unless a doubt says otherwise, by our optimiser, in which a learned potential only chooses the next point. Each energy is then a single point with a search for lower electronic states, magnetic ones included. The values in HSE06-D3(BJ), rev-vdW-DF2 and RPBE are such single points on r²SCAN+rVV10's structures, and not those methods' own minima or saddles. RPBE has no dispersion term, so can put a state that dispersion binds, as it does a large adsorbed molecule, far too high. The values on a finer k-mesh are single points on the same structures. VASP 6.6.1 repeated r²SCAN+rVV10's single points, with its own PAW datasets and a cutoff of 600 eV.", "search": "Paths were searched with the potential PET-MAD (PET-MAD-S 1.6, learned from r²SCAN without spin), with D3(BJ) added. From 18 choices of reacting atoms it relaxed 212 poses with the bonds half made, tried to climb from 32 of them to saddles, and drove the bonds from 20 other starts, and found 35 paths, repeats included. The choices were of these sorts: at an NH₂ bonded to one Si, with that group's own hydrogen; at an NH bonded to two Si, with that group's own hydrogen; at an NH₂ bonded to one Si, with the proton of a neighbour, an NH bonded to two Si; at an NH bonded to two Si, with the proton of a neighbour, an NH₂ bonded to one Si; at an NH bonded to two Si, with that group's own hydrogen, from a start that also touches an NH₂ bonded to one Si; at an NH₂ bonded to one Si, with that group's own hydrogen, from a start that also touches an NH bonded to two Si; at an NH₂ bonded to one Si, with that group's own hydrogen, from a start that also touches an NH₂ bonded to one Si. A second learned potential made 171 further searches for saddles and relaxed 200 poses of the adsorbed gas. The path that is given began as the second potential's proposal. 6 of the lowest paths were then tried in DFT. The record gives one that runs downhill from the gas if there is one, and otherwise the lowest, preferring those without side reactions. Each saddle has a negative curvature in DFT, and was followed down on both sides. A lower path, or another reaction altogether, may exist. Any barrier between the gas and the path's start wasn't searched for in DFT.", "zero_point_terms": "They are harmonic, from the vibrations of 15 atoms at and around the reacting bonds, with all the others held. Each is for r²SCAN+rVV10's own states, and needn't suit a method whose value is between others. None is given for a value whose free molecule isn't wholly among those atoms.", "warnings": "The optimiser's points go through the program's interface for dynamics, which can warn of a trajectory's energy whenever the search jumps to an unrelated structure. A real change of electronic state at a given structure shows against its single point, and is then listed as a doubt."}, "known_errors": ["This sort of step missed our check against measurements. Against 4 measured apparent activation energies, of silanes with silica's OH and of water with Al–CH₃, with zero-point terms added, r²SCAN+rVV10 was off by 0.27 eV on average (31% of their mean size), and too low in 2. On the same structures the error was 0.26 eV (30%) in HSE06-D3(BJ), 0.28 eV (33%) in rev-vdW-DF2, 0.48 eV (56%) in RPBE. Of 5 differences over 0.3 eV between those cases, r²SCAN+rVV10 had the right sign in 3, and was off by 0.45 eV (55%) on average. One reference was measured in supercritical CO₂, and one is our slope through two measured rates. No barrier of a metal precursor, or on a nitride, was checked. As a rough test of energies, one molecule's ligand exchanges in r²SCAN+rVV10 released this share of a whole cycle's measured heat, which includes the film's condensation: 72% for Al₂O₃.", "In 97 random steps of this kind, searched with one potential, a second search with twice the tries found a path more than 0.1 eV lower, or one with no barrier, in 16, where barriers averaged 0.9 eV. Three slower ones hadn't ended, and neither search can find a mechanism that wasn't among its routes.", "On our structures, mostly of non-metals, VASP's single points repeated 133 of r²SCAN+rVV10's barriers to 0.008 eV on average (1% of their mean size), and 159 reaction energies to 0.012 eV (1%). A finer k-mesh moved such values by under 0.01 eV on average (under 1%), and by 0.17 eV at most.", "Energies are electronic ones, extrapolated to no smearing, with no zero-point, thermal or entropy terms and no spin–orbit coupling. They hold for this slab and coverage, and the slab's size wasn't varied for this case."], "reacting_bonds": {"site_and_mechanism": "at an NH₂ bonded to one Si, with that group's own hydrogen", "bonds_to_form": ["H137–C171", "Ni160–N134"], "bonds_to_break": ["N134–H137"], "bonds_free_to_break_or_stay": ["Ni160–C171", "Ni160–C172", "Ni160–C173", "Ni160–C174", "Ni160–C175"]}, "outcome": "Two saddles were found on the path.", "values": [{"quantity": "barrier", "definition": "The energy of saddle 2 less that of the path's start. It's the path's largest rise from a minimum to a later saddle.", "eV": {"r²SCAN+rVV10": 1.78, "HSE06-D3(BJ)": 1.7, "rev-vdW-DF2": 1.78, "RPBE": 2.41, "r²SCAN+rVV10 on a finer k-mesh": 1.78, "r²SCAN+rVV10 in VASP": 1.77}, "agreement": "The slab's 3 methods with dispersion span 0.08 eV, or 4% of r²SCAN+rVV10's value.", "zero_point_term_to_add_eV": {"r²SCAN+rVV10": -0.13}}, {"quantity": "saddle's energy from the gas", "definition": "The energy of saddle 2 less that of the reactants apart. It's negative where the saddle lies below the gas's level.", "eV": {"r²SCAN+rVV10": 1.27, "HSE06-D3(BJ)": 1.14, "rev-vdW-DF2": 1.34, "RPBE": 2.67, "r²SCAN+rVV10 on a finer k-mesh": 1.26, "r²SCAN+rVV10 in VASP": 1.24}, "agreement": "The slab's 3 methods with dispersion agree on the sign, and span 0.20 eV, or 16% of r²SCAN+rVV10's value. RPBE, without dispersion, has the same sign as r²SCAN+rVV10."}, {"quantity": "reverse barrier", "definition": "The energy of saddle 2 less that of the path's end. It's the largest such rise on the way back from the path's end.", "eV": {"r²SCAN+rVV10": 0.64, "HSE06-D3(BJ)": 0.71, "rev-vdW-DF2": 0.77, "RPBE": 1.38, "r²SCAN+rVV10 on a finer k-mesh": 0.64}, "agreement": "The slab's 3 methods with dispersion span 0.13 eV, or 20% of r²SCAN+rVV10's value.", "zero_point_term_to_add_eV": {"r²SCAN+rVV10": -0.07}}, {"quantity": "largest rise", "definition": "Each method's own largest rise from one state to a later one, between the reactants and the products, among the states that it calculated. In r²SCAN+rVV10 it's from the path's start to saddle 2. ", "eV": {"r²SCAN+rVV10": 1.78, "HSE06-D3(BJ)": 1.7, "rev-vdW-DF2": 1.78, "RPBE": 2.67, "r²SCAN+rVV10 on a finer k-mesh": 1.78, "r²SCAN+rVV10 in VASP": null}, "agreement": "The slab's 3 methods with dispersion span 0.08 eV, or 4% of r²SCAN+rVV10's value.", "zero_point_term_to_add_eV": {"r²SCAN+rVV10": -0.13}}, {"quantity": "adsorption energy", "definition": "The energy of the path's start less that of the reactants apart. It's negative where the gas binds, before it reacts. Only places near the reacting sites were searched.", "eV": {"r²SCAN+rVV10": -0.51, "HSE06-D3(BJ)": -0.56, "rev-vdW-DF2": -0.44, "RPBE": 0.26, "r²SCAN+rVV10 on a finer k-mesh": -0.51, "r²SCAN+rVV10 in VASP": -0.53}, "agreement": "The slab's 3 methods with dispersion agree on the sign, and span 0.12 eV, or 24% of r²SCAN+rVV10's value. RPBE, without dispersion, has the opposite sign to r²SCAN+rVV10."}, {"quantity": "reaction energy", "definition": "The energy of the products apart less that of the reactants apart. It's negative where the step releases energy. The surface after was relaxed from this path's end, and may not be in its lowest form.", "eV": {"r²SCAN+rVV10": 1.0, "HSE06-D3(BJ)": 0.84, "rev-vdW-DF2": 0.89, "RPBE": 1.02, "r²SCAN+rVV10 on a finer k-mesh": 1.0}, "agreement": "The slab's 3 methods with dispersion agree on the sign, and span 0.16 eV, or 16% of r²SCAN+rVV10's value. RPBE, without dispersion, has the same sign as r²SCAN+rVV10."}, {"quantity": "reaction energy to the lowest product found", "definition": "The same equation's energy, to the lowest product of a separate search over sites and conformers, which a learned potential proposed and DFT relaxed. No path to that product was calculated. This case's series take this value. Its route or site, before it relaxed: at an NH bonded to two Si, with that group's own hydrogen, from a start that also touches an NH₂ bonded to one Si. In it N101 is bonded to Si89, Si65 and Ni160; N153 is bonded to H156, H159, Si93 and Ni160; Ni160 is bonded to N153, N101, N143, C173 and C172. Its total moment in r²SCAN+rVV10 is 0.0 μB, unlike that of the surface after the step.", "eV": {"r²SCAN+rVV10": 0.56, "HSE06-D3(BJ)": 0.47, "rev-vdW-DF2": 0.3, "RPBE": 0.95, "r²SCAN+rVV10 on a finer k-mesh": 0.56, "r²SCAN+rVV10 in VASP": 0.54}, "agreement": "The slab's 3 methods with dispersion agree on the sign, and span 0.26 eV, or 46% of r²SCAN+rVV10's value. RPBE, without dispersion, has the same sign as r²SCAN+rVV10."}, {"quantity": "reaction energy before anything leaves", "definition": "The energy of the path's end less that of the reactants apart.", "eV": {"r²SCAN+rVV10": 0.62, "HSE06-D3(BJ)": 0.43, "rev-vdW-DF2": 0.57, "RPBE": 1.29, "r²SCAN+rVV10 on a finer k-mesh": 0.62}, "agreement": "The slab's 3 methods with dispersion agree on the sign, and span 0.19 eV, or 31% of r²SCAN+rVV10's value. RPBE, without dispersion, has the same sign as r²SCAN+rVV10."}, {"quantity": "desorption energy of what leaves", "definition": "The energy of the products apart less that of the path's end. It includes the surface's relaxation afterwards, and no barrier to it was searched for.", "eV": {"r²SCAN+rVV10": 0.38, "HSE06-D3(BJ)": 0.41, "rev-vdW-DF2": 0.32, "RPBE": -0.27, "r²SCAN+rVV10 on a finer k-mesh": 0.38}, "agreement": "The slab's 3 methods with dispersion agree on the sign, and span 0.09 eV, or 24% of r²SCAN+rVV10's value. RPBE, without dispersion, has the opposite sign to r²SCAN+rVV10.", "zero_point_term_to_add_eV": {"r²SCAN+rVV10": -0.02}}], "rate_constants": {"about": "log₁₀ of rates in s⁻¹ over one saddle at one site, by harmonic transition-state theory. Each takes its method's energies, and r²SCAN+rVV10's quantum vibrations of the atoms that the zero-point terms cover, with those under 50 cm⁻¹ raised to that. The spread is that of the methods with dispersion. It isn't the whole error, since tunnelling, other paths, anharmonic motion and the other atoms' entropy are left out. None is given where a barrier is too low for the theory, or from a molecule that the method binds by under 3kT. They haven't been checked against measurements, and aren't rates of growth or etching.", "tables": [{"of": "From the path's start over saddle 2. The molecule can desorb instead, so this doesn't rank gases by how readily they react.", "rates": [{"celsius": 100, "log10_per_second": {"r²SCAN+rVV10": -9.7, "HSE06-D3(BJ)": -8.7, "rev-vdW-DF2": -9.8, "RPBE": null}, "spread_in_decades": 1.1}, {"celsius": 200, "log10_per_second": {"r²SCAN+rVV10": -5.0, "HSE06-D3(BJ)": -4.2, "rev-vdW-DF2": -5.1, "RPBE": null}, "spread_in_decades": 0.9}, {"celsius": 300, "log10_per_second": {"r²SCAN+rVV10": -1.9, "HSE06-D3(BJ)": -1.2, "rev-vdW-DF2": -2.0, "RPBE": null}, "spread_in_decades": 0.8}, {"celsius": 400, "log10_per_second": {"r²SCAN+rVV10": 0.2, "HSE06-D3(BJ)": 0.8, "rev-vdW-DF2": 0.2, "RPBE": null}, "spread_in_decades": 0.6}]}, {"of": "Backwards from the path's end over saddle 2. The molecule can desorb instead, so this doesn't rank gases by how readily they react.", "rates": [{"celsius": 100, "log10_per_second": {"r²SCAN+rVV10": 3.8, "HSE06-D3(BJ)": 3.0, "rev-vdW-DF2": 2.1, "RPBE": null}, "spread_in_decades": 1.7}, {"celsius": 200, "log10_per_second": {"r²SCAN+rVV10": 5.5, "HSE06-D3(BJ)": 4.8, "rev-vdW-DF2": 4.1, "RPBE": null}, "spread_in_decades": 1.4}, {"celsius": 300, "log10_per_second": {"r²SCAN+rVV10": 6.5, "HSE06-D3(BJ)": 6.0, "rev-vdW-DF2": 5.4, "RPBE": null}, "spread_in_decades": 1.1}, {"celsius": 400, "log10_per_second": {"r²SCAN+rVV10": 7.3, "HSE06-D3(BJ)": 6.8, "rev-vdW-DF2": 6.3, "RPBE": null}, "spread_in_decades": 1.0}]}]}, "notes": ["VASP ended with another total moment in the path's end and the surface after the step, so its values from there aren't repeats of the same electronic state, and are left out."], "states": {"about": "All of these are r²SCAN+rVV10's, unless a key names another method. An atom's number is its place in the cell, and a bonded neighbour is any atom within about 1.3 times the sum of the covalent radii, which at a saddle can be a mere contact. Energies count from the surface before the step, with any arriving gas far away. An imaginary wavenumber is from DFT's curvature along a direction that the optimiser's model gave, so its size is a lower limit. Stiff vibrations are the harmonic ones above 1300 cm⁻¹, of the atoms around the reacting bonds alone. Atoms' moments are Hirshfeld's. A slab's gap and edges are those of the whole thin slab at its k-points, surface states and underside included, so they aren't the material's own. Where a molecule has no bound empty level, its LUMO is a state of its box. The dipole is the whole cell's, and is positive where its positive end is on top.", "in_order": [{"state": "the surface before the step", "is": "a minimum", "lengths_Å": {"N134–H137": 1.01}, "stiff_vibrations_per_cm": [1536, 3524, 3625], "bonded_neighbours_Å": {"N134": "H140 1.01, H137 1.01, Si86 1.73", "H137": "N134 1.01"}, "bader_charges_e": {"N134": -1.57, "H137": 0.36}, "gap_eV": {"r²SCAN+rVV10": 3.73, "HSE06-D3(BJ)": 4.21}, "band_edges_from_the_vacuum_eV": {"r²SCAN+rVV10": {"highest_filled": -4.25, "lowest_empty": -0.52}, "HSE06-D3(BJ)": {"highest_filled": -4.84, "lowest_empty": -0.63}}, "dipole_e_Å": 0.76}, {"state": "the arriving gas", "is": "a molecule of NiC₁₀H₁₀", "lengths_Å": {"Ni160–C171": 2.17, "Ni160–C172": 2.17, "Ni160–C173": 2.17, "Ni160–C174": 2.17, "Ni160–C175": 2.17}, "bonded_neighbours_Å": {"Ni160": "10 C at 2.17 to 2.17", "C171": "H176 1.08, C172 1.42, C175 1.42, Ni160 2.17", "C172": "H177 1.08, C171 1.42, C173 1.42, Ni160 2.17", "C173": "H178 1.08, C174 1.42, C172 1.42, Ni160 2.17", "C174": "H179 1.08, C175 1.42, C173 1.42, Ni160 2.17", "C175": "H180 1.08, C174 1.42, C171 1.42, Ni160 2.17"}, "bader_charges_e": {"Ni160": 0.83, "C171": -0.12, "C172": -0.12, "C173": -0.12, "C174": -0.12, "C175": -0.12}, "moments_muB": {"molecule": 2.0, "Ni160": 1.23}, "homo_lumo_gap_eV": {"r²SCAN+rVV10": 1.9, "HSE06-D3(BJ)": 3.51}}, {"state": "the path's start", "is": "a minimum", "energy_eV": -0.51, "lengths_Å": {"H137–C171": 3.03, "Ni160–N134": 3.72, "N134–H137": 1.01, "Ni160–C171": 2.18, "Ni160–C172": 2.18, "Ni160–C173": 2.17, "Ni160–C174": 2.17, "Ni160–C175": 2.17}, "bonded_neighbours_Å": {"N134": "H137 1.01, H140 1.01, Si86 1.72", "H137": "N134 1.01", "Ni160": "10 C at 2.16 to 2.19", "C171": "H176 1.08, C172 1.42, C175 1.42, Ni160 2.18", "C172": "H177 1.08, C171 1.42, C173 1.42, Ni160 2.18", "C173": "H178 1.08, C174 1.42, C172 1.42, Ni160 2.17", "C174": "H179 1.08, C173 1.42, C175 1.42, Ni160 2.17", "C175": "H180 1.08, C171 1.42, C174 1.42, Ni160 2.17"}, "bader_charges_e": {"N134": -1.58, "H137": 0.37, "Ni160": 0.83, "C171": -0.12, "C172": -0.12, "C173": -0.12, "C174": -0.12, "C175": -0.13, "sum over the atoms from the gas": -0.01}, "moments_muB": {"cell": 2.0, "Ni160": 1.23}, "gap_eV": {"r²SCAN+rVV10": 1.87, "HSE06-D3(BJ)": 3.47}, "dipole_e_Å": 0.73}, {"state": "saddle 1", "is": "a saddle", "energy_eV": 0.15, "lengths_Å": {"H137–C171": 2.29, "Ni160–N134": 2.91, "N134–H137": 1.01, "Ni160–C171": 3.11, "Ni160–C172": 2.73, "Ni160–C173": 2.06, "Ni160–C174": 2.09, "Ni160–C175": 2.79}, "angles_deg": {"N134–H137–C171": 136, "Ni160–C171–H137": 58, "H137–N134–Ni160": 70, "C171–Ni160–N134": 62, "C172–Ni160–N134": 76, "C173–Ni160–N134": 106, "C174–Ni160–N134": 103, "C175–Ni160–N134": 73}, "imaginary_wavenumber_per_cm": 52, "bonded_neighbours_Å": {"N134": "H137 1.01, H140 1.01, Si86 1.73", "H137": "N134 1.01", "Ni160": "C173 2.06, C174 2.09, C163 2.13, C164 2.13, C162 2.15, C165 2.17, C161 2.18", "C171": "H176 1.08, C172 1.40, C175 1.40", "C172": "H177 1.08, C171 1.40, C173 1.42", "C173": "H178 1.08, C172 1.42, C174 1.44, Ni160 2.06", "C174": "H179 1.08, C175 1.43, C173 1.44, Ni160 2.09", "C175": "H180 1.08, C171 1.40, C174 1.43"}, "bader_charges_e": {"N134": -1.58, "H137": 0.38, "Ni160": 0.82, "C171": -0.07, "C172": -0.07, "C173": -0.17, "C174": -0.17, "C175": -0.09}, "moments_muB": {"cell": 2.0, "Ni160": 1.25, "C175": 0.14, "C172": 0.14}, "gap_eV": {"r²SCAN+rVV10": 1.62, "HSE06-D3(BJ)": 2.87}, "dipole_e_Å": 0.53}, {"state": "intermediate 1", "is": "a minimum", "energy_eV": -0.04, "lengths_Å": {"H137–C171": 2.15, "Ni160–N134": 2.19, "N134–H137": 1.02, "Ni160–C171": 3.39, "Ni160–C172": 2.97, "Ni160–C173": 2.16, "Ni160–C174": 2.17, "Ni160–C175": 2.99}}, {"state": "saddle 2", "is": "a saddle", "energy_eV": 1.27, "lengths_Å": {"H137–C171": 1.25, "Ni160–N134": 1.95, "N134–H137": 1.56, "Ni160–C171": 3.23, "Ni160–C172": 2.9, "Ni160–C173": 2.57, "Ni160–C174": 2.85, "Ni160–C175": 3.28}, "angles_deg": {"N134–H137–C171": 160, "Ni160–C171–H137": 47, "H137–N134–Ni160": 92, "C171–Ni160–N134": 58, "C172–Ni160–N134": 75, "C173–Ni160–N134": 102, "C174–Ni160–N134": 99, "C175–Ni160–N134": 75}, "imaginary_wavenumber_per_cm": 507, "bonded_neighbours_Å": {"N134": "H140 1.02, Si86 1.75, Ni160 1.95", "H137": "C171 1.25", "Ni160": "N134 1.95, C164 2.17, C162 2.19, C163 2.20, C165 2.21, C161 2.21", "C171": "H176 1.08, H137 1.25, C172 1.46, C175 1.46", "C172": "H177 1.08, C173 1.37, C171 1.46", "C173": "H178 1.08, C172 1.37, C174 1.45", "C174": "H179 1.08, C175 1.37, C173 1.45", "C175": "H180 1.08, C174 1.37, C171 1.46"}, "bader_charges_e": {"N134": -1.64, "H137": 0.27, "Ni160": 0.9, "C171": -0.15, "C172": -0.07, "C173": -0.1, "C174": -0.08, "C175": -0.06}, "moments_muB": {"cell": 2.0, "Ni160": 1.38}, "gap_eV": {"r²SCAN+rVV10": 1.23, "HSE06-D3(BJ)": 2.87}, "dipole_e_Å": 0.61}, {"state": "the path's end", "is": "a minimum", "energy_eV": 0.62, "lengths_Å": {"H137–C171": 1.1, "Ni160–N134": 1.8, "N134–H137": 2.65, "Ni160–C171": 3.58, "Ni160–C172": 3.76, "Ni160–C173": 4.48, "Ni160–C174": 4.79, "Ni160–C175": 4.33}, "bonded_neighbours_Å": {"N134": "H140 1.03, Si86 1.72, Ni160 1.80", "H137": "C171 1.10", "Ni160": "N134 1.80, C165 2.12, C161 2.13, C164 2.14, C162 2.14, C163 2.15", "C171": "H176 1.10, H137 1.10, C172 1.49, C175 1.49", "C172": "H177 1.08, C173 1.35, C171 1.49", "C173": "H178 1.08, C172 1.35, C174 1.46", "C174": "H179 1.08, C175 1.35, C173 1.46", "C175": "H180 1.08, C174 1.35, C171 1.49"}, "bader_charges_e": {"N134": -1.69, "H137": 0.06, "Ni160": 0.84, "C171": 0.0, "C172": -0.05, "C173": -0.04, "C174": -0.04, "C175": -0.06}, "moments_muB": {"cell": 2.0, "Ni160": 1.36, "N134": 0.2}, "gap_eV": {"r²SCAN+rVV10": 1.33, "HSE06-D3(BJ)": 2.95}, "dipole_e_Å": 0.58}, {"state": "the surface after the step", "is": "a minimum", "lengths_Å": {"Ni160–N134": 1.79}, "stiff_vibrations_per_cm": [3367], "bonded_neighbours_Å": {"N134": "H140 1.02, Si86 1.72, Ni160 1.79", "Ni160": "N134 1.79, C165 2.12, C164 2.13, C161 2.15, C163 2.15, C162 2.15"}, "bader_charges_e": {"N134": -1.67, "Ni160": 0.84}, "moments_muB": {"cell": 2.0, "Ni160": 1.35, "N134": 0.22}, "gap_eV": {"r²SCAN+rVV10": 1.15, "HSE06-D3(BJ)": 2.81}, "band_edges_from_the_vacuum_eV": {"r²SCAN+rVV10": {"highest_filled": -4.29, "lowest_empty": -3.14}, "HSE06-D3(BJ)": {"highest_filled": -4.84, "lowest_empty": -2.03}}, "dipole_e_Å": 0.73}, {"state": "the leaving gas", "is": "a molecule of C₅H₆", "lengths_Å": {"H137–C171": 1.1}, "bonded_neighbours_Å": {"H137": "C171 1.10", "C171": "H176 1.10, H137 1.10, C175 1.50, C172 1.50", "C172": "H177 1.08, C173 1.35, C171 1.50", "C173": "H178 1.08, C172 1.35, C174 1.46", "C174": "H179 1.08, C175 1.35, C173 1.46", "C175": "H180 1.08, C174 1.35, C171 1.50"}, "bader_charges_e": {"H137": 0.03, "C171": 0.02, "C172": -0.05, "C173": -0.04, "C174": -0.04, "C175": -0.05}, "homo_lumo_gap_eV": {"r²SCAN+rVV10": 4.15, "HSE06-D3(BJ)": 5.0}}]}, "structures": {"about": "Positions in Å of the reacting groups and the atoms that hold them, with the vacuum along +z. The slab is periodic in its plane, so two bonded atoms may be printed a cell apart. The minima and saddles are r²SCAN+rVV10's.", "the path's start": "Si86 1.54 9.81 13.01; N134 2.12 8.96 14.39; H137 2.09 9.45 15.27; H140 1.84 8.00 14.49; Ni160 2.47 8.29 18.03; C161 0.86 8.02 19.44; C162 0.74 9.31 18.87; C163 0.55 9.15 17.47; C164 0.54 7.76 17.18; C165 0.73 7.06 18.40; H166 1.03 7.80 20.48; H167 0.81 10.25 19.39; H168 0.41 9.95 16.75; H169 0.42 7.32 16.20; H170 0.79 5.99 18.51; C171 4.17 7.81 16.75; C172 4.29 7.08 17.96; C173 4.38 8.02 19.03; C174 4.32 9.33 18.47; C175 4.19 9.19 17.06; H176 4.07 7.38 15.76; H177 4.28 6.01 18.06; H178 4.46 7.78 20.08; H179 4.36 10.25 19.02; H180 4.12 10.00 16.35", "saddle 1": "Si86 1.51 9.81 13.04; N134 1.85 9.00 14.54; H137 2.75 9.16 14.97; H140 1.69 8.00 14.50; Ni160 1.56 9.23 17.43; C161 0.44 10.21 19.02; C162 0.39 10.98 17.83; C163 -0.23 10.20 16.82; C164 -0.55 8.93 17.38; C165 -0.14 8.94 18.75; H166 0.88 10.51 19.95; H167 0.75 11.99 17.71; H168 -0.42 10.51 15.81; H169 -1.00 8.10 16.87; H170 -0.21 8.12 19.44; C171 4.16 7.94 16.29; C172 3.33 7.17 17.12; C173 2.96 7.95 18.25; C174 3.55 9.25 18.08; C175 4.30 9.22 16.87; H176 4.58 7.62 15.35; H177 3.01 6.16 16.92; H178 2.53 7.56 19.16; H179 3.64 10.00 18.85; H180 4.86 10.05 16.47", "saddle 2": "Si86 1.49 9.80 13.11; N134 1.80 8.97 14.61; H137 3.21 8.50 15.08; H140 1.56 7.99 14.43; Ni160 1.22 9.33 16.43; C161 0.77 10.24 18.39; C162 0.34 11.11 17.35; C163 -0.67 10.45 16.60; C164 -0.82 9.15 17.16; C165 0.05 9.04 18.27; H166 1.52 10.46 19.13; H167 0.70 12.12 17.20; H168 -1.19 10.85 15.75; H169 -1.49 8.37 16.83; H170 0.15 8.16 18.90; C171 4.10 8.02 15.81; C172 3.23 7.26 16.69; C173 2.96 8.02 17.80; C174 3.75 9.23 17.73; C175 4.49 9.20 16.58; H176 4.79 7.52 15.14; H177 2.79 6.30 16.45; H178 2.35 7.73 18.64; H179 3.76 10.02 18.47; H180 5.14 9.99 16.24", "the path's end": "Si86 1.52 9.80 13.04; N134 1.95 8.93 14.46; H137 3.95 8.31 16.07; H140 1.91 7.92 14.26; Ni160 1.44 9.25 16.15; C161 1.90 9.91 18.13; C162 1.25 10.96 17.43; C163 -0.05 10.51 17.06; C164 -0.19 9.18 17.52; C165 1.01 8.81 18.18; H166 2.91 9.93 18.51; H167 1.67 11.93 17.21; H168 -0.78 11.06 16.48; H169 -1.06 8.54 17.38; H170 1.23 7.85 18.62; C171 4.61 7.66 16.68; C172 3.84 6.71 17.52; C173 4.17 6.90 18.82; C174 5.15 7.97 18.91; C175 5.41 8.43 17.67; H176 5.23 7.15 15.93; H177 3.13 5.99 17.13; H178 3.78 6.35 19.67; H179 5.58 8.34 19.83; H180 6.09 9.24 17.41"}, "run_times": ["search for the step's paths with the learned potential PET-MAD and D3(BJ) (180 atoms): 10,530 s on 16 vCPUs (Intel Xeon).", "first guesses at the step's saddles with the learned potential PET-MAD and D3(BJ) (180 atoms): 917 s on 16 vCPUs (AMD EPYC).", "searches for saddles and their ends with a learned potential, and not DFT, 3 runs (180 atoms): 46 to 520 s each on one shared H100.", "relaxations with a learned potential, and not DFT, 2 runs (169 to 180 atoms): 36 to 48 s each on one shared H100.", "checks of the proposed structures with the learned potential PET-MAD and D3(BJ), 2 runs (180 atoms): 85 to 1,590 s each on 8 vCPUs (AMD EPYC, Intel Xeon).", "r²SCAN+rVV10 relaxation in our DFT code, with the learned potential PET-MAD choosing the steps, 13 runs (159 to 180 atoms): 34 to 858 s each on 16 vCPUs (AMD EPYC, Intel Xeon).", "r²SCAN+rVV10 single point in our DFT code, with a search for lower electronic states, 17 runs (159 to 180 atoms): 48 to 576 s each on 16 vCPUs (AMD EPYC, AMD EPYC 9755, Intel Xeon, Intel Xeon 6975P-C).", "r²SCAN+rVV10 relaxation of a molecule in our DFT code, with the learned potential PET-MAD choosing the steps (21 atoms): 63 s on 16 vCPUs (AMD EPYC).", "r²SCAN+rVV10 single point of a molecule in our DFT code, with a search for lower electronic states, 2 runs (21 atoms): 46 to 85 s each on 16 vCPUs (AMD EPYC, Intel Xeon).", "r²SCAN+rVV10 search for saddles and their ends in our DFT code, with the learned potential PET-MAD choosing the steps, 3 runs (180 atoms): 1,282 to 4,079 s each on 16 vCPUs (AMD EPYC).", "search for the lowest product with the learned potential PET-MAD and D3(BJ) (180 atoms): 873 s on 16 vCPUs (AMD EPYC).", "r²SCAN+rVV10 relaxation of a molecule in our DFT code, with the learned potential PET-MAD choosing the steps, 2 runs (11 atoms): 30 to 32 s each on 8 vCPUs (AMD EPYC, Intel Xeon).", "r²SCAN+rVV10 single point of a molecule in our DFT code, with a search for lower electronic states, 3 runs (11 atoms): 30 to 42 s each on 8 vCPUs (AMD EPYC).", "rev-vdW-DF2 single point in our DFT code, with a search for lower electronic states, 2 runs (159 to 169 atoms): 31 to 283 s each on 16 vCPUs (AMD EPYC, Intel Xeon).", "RPBE single point in our DFT code, with a search for lower electronic states, 2 runs (159 to 169 atoms): 21 to 58 s each on 16 vCPUs (AMD EPYC).", "HSE06-D3(BJ) single point in our DFT code, with a search for lower electronic states (169 atoms): 48 s on one H100.", "ωB97M-V single point in our DFT code, with a search for lower electronic states (169 atoms): 48 s on one H100.", "rev-vdW-DF2 single point of a molecule in our DFT code, with a search for lower electronic states (21 atoms): 29 s on 16 vCPUs (AMD EPYC).", "RPBE single point of a molecule in our DFT code, with a search for lower electronic states (21 atoms): 33 s on 16 vCPUs (Intel Xeon).", "HSE06-D3(BJ) single point of a molecule in our DFT code, with a search for lower electronic states (21 atoms): 12 s on one H100.", "rev-vdW-DF2 single point of a molecule in our DFT code, with a search for lower electronic states (11 atoms): 35 s on 8 vCPUs (AMD EPYC 9755).", "RPBE single point of a molecule in our DFT code, with a search for lower electronic states (11 atoms): 12 s on 8 vCPUs (AMD EPYC 9755).", "HSE06-D3(BJ) single point of a molecule in our DFT code, with a search for lower electronic states (11 atoms): 23 s on 8 vCPUs (AMD EPYC).", "HSE06-D3(BJ) single point in our DFT code, with a search for lower electronic states (159 atoms): 18 s on one H200.", "rev-vdW-DF2 single points on 5 structures in our DFT code, with a search for lower electronic states (180 atoms): 692 s on 16 vCPUs (Intel Xeon).", "RPBE single points on 5 structures in our DFT code, with a search for lower electronic states (180 atoms): 222 s on 16 vCPUs (AMD EPYC).", "HSE06-D3(BJ) single points on 5 structures in our DFT code, with a search for lower electronic states (180 atoms): 103 s on one H100.", "r²SCAN+rVV10 single points on 5 structures in our DFT code, with a search for lower electronic states (180 atoms): 1,694 s on 16 vCPUs (AMD EPYC).", "r²SCAN+rVV10 force constants by finite differences in our DFT code, 7 runs (21 to 180 atoms): 237 to 4,310 s each on 16 vCPUs (AMD EPYC, Intel Xeon).", "r²SCAN+rVV10 force constants by finite differences in our DFT code (11 atoms): 296 s on 8 vCPUs (AMD EPYC)."]}